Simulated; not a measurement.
{"formula": "ZrRu", "space_group": "Pm-3m", "property": "relaxed structure and ground state", "method": {"name": "PBEsol", "program": "VASP 6.6.1", "in_general": "The crystal is relaxed with density functional theory in VASP, a plane-wave PAW code, using PBEsol, a GGA functional, with spin. DFT starts from a learned potential's guess (PET-MAD or PET-OMat) where that lies near the starting structure, and from the starting structure too where the guess goes far. A few collinear magnetic orders are tried wherever a moment survives, and the relaxation keeps the starting symmetry unless such an order lowers it. All this is at 0 K, for perfectly ordered crystals, without zero-point energy, spin–orbit coupling, a Hubbard U or long-range dispersion forces. VASP gives the energies, forces and stresses, and our own optimiser moves the atoms and the cell, with the stress corrected for the finite cutoff."}, "structure": {"cell": {"a": 3.232}, "sites": [["Zr", "1a", 0, 0, 0], ["Ru", "1b", 0.5, 0.5, 0.5]], "relaxed_in": "PBEsol", "starting_structure": "a measured one from the Crystallography Open Database", "before_relaxation": {"space_group": "Pm-3m", "cell": {"a": 3.25}, "sites": [["Zr", "1a", 0, 0, 0], ["Ru", "1b", 0.5, 0.5, 0.5]]}}, "values": {"volume_Å3_per_atom": 16.89, "density_g_per_cm3": 9.46, "formation_energy_eV_per_atom": -0.637, "band_gap_eV": 0.0, "magnetic_order": "none"}, "measured": ["Measured at an unlisted temperature: a = 3.250 Å (Zeitschrift für Metallkunde 54, 455, 1963; COD 1539013). The relaxed volume is 1.6% smaller."], "notes_on_the_results": {"notes": ["Relaxed ZrRu: space group Pm-3m, 2 atoms in the primitive cell, 16.89 Å³ per atom, 9.46 g/cm³", "Neighbours: Zr has 8 Ru at 2.80 Å and 6 Zr at 3.23 Å. Ru has 8 Zr at 2.80 Å and 6 Ru at 3.23 Å.", "Formation energy: −0.637 eV per atom, from hcp Zr (space group P6_3/mmc) and hcp Ru (space group P6_3/mmc).", "Magnetism: no moments. No lower state came from starting with parallel spins.", "Band gap (PBEsol): none, so it is a metal. Its electrons could fill whole bands, but these overlap the next by at least 1.56 eV. The density of states at the Fermi level, averaged over about 0.1 eV, is 0.27 per eV per atom."]}, "run_times": {"this_calculation": ["VASP, PBEsol single point, 3 runs (2 atoms, light settings): from 7 s (1,372 k-points) to 13 s (128 k-points, spin-polarised) on 16 vCPUs, summing to 32 s.", "The learned potential PET-OMat, finite-difference Hessian to precondition DFT's relaxation, 2 runs (2 atoms): 6 to 8 s each on 4 vCPUs (AMD EPYC).", "VASP, PBEsol relaxation, 2 runs (2 atoms, 3 steps): 22 s (1,372 k-points) and 34 s (3,456 k-points) on 16 vCPUs (AMD EPYC).", "VASP, PBEsol single point with band energies (2 atoms, 1,372 k-points, bands at 140 k-points): 16 s on 16 vCPUs (AMD EPYC).", "Together these used 29 vCPU-minutes."]}}